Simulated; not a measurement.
{"formula": "Li4GeS4", "space_group": "Pnma", "property": "band gap", "method": {"name": "HSE06, without phonons or spin–orbit coupling, but for the values that name the coupling", "program": "dft", "known_error": "In our tests on 150 semiconductors to which it gave 1 to 4 eV, HSE06 missed the measured gap by 0.3 eV on average, and was up to about 1 eV too narrow in ionic ones."}, "notes": ["HSE06's band edges were sought on its k-mesh, at points where the ground state's bands lie at or near their edges, and where its own levels pointed to a narrower gap. So a place that symmetry doesn't fix is usually taken from those bands, and is only rough.", "Coordinates of k are in the reciprocal axes of the conventional cell."], "values": {"band_gap_eV": 3.65, "gap_type": "indirect", "valence_top_at": "Γ", "conduction_bottom_at": "near k = (0, 0, 0.33)", "least_direct_gap_eV": 3.72, "least_direct_gap_at": "Γ", "band_gap_with_spin_orbit_eV": 3.64}, "measured": ["Measured: band gap 4.13 eV (orthorhombic)."], "structure": {"cell": {"a": 14.056, "b": 7.744, "c": 6.172}, "sites": [["Li", "4a", 0, 0, 0], ["Li", "4c", 0.0874, 0.25, 0.3724], ["Li", "8d", 0.1778, 0.5012, 0.8135], ["Ge", "4c", 0.4112, 0.25, 0.851], ["S", "4c", 0.0621, 0.25, 0.7684], ["S", "4c", 0.414, 0.25, 0.2091], ["S", "8d", 0.1563, 0.5141, 0.2186]], "relaxed_in": "r²SCAN", "starting_structure": "a measured one from the Crystallography Open Database"}, "ground_state": {"method": "r²SCAN", "program": "dft", "energy_above_hull_meV_per_atom": 0, "band_gap_eV": 2.97, "magnetic_order": "none"}, "notes_on_the_results": {"notes": ["The gap with spin–orbit coupling is HSE06's, less the 0.01 eV that the coupling takes from the gap in r²SCAN on this structure."]}, "run_times": {"this_property": ["HSE06 single point with band energies (36 atoms, 18 k-points, bands at 7 k-points): 39 s on 32 vCPUs (AMD EPYC).", "r²SCAN+SOC single point with band energies (36 atoms, 18 k-points, with a search for the band edges over many further k-points): 38 s on 16 vCPUs (AMD EPYC).", "Together these used 31 vCPU-minutes.", "Of these, the runs added for a study of the band edges with spin–orbit coupling (methods run: r²SCAN+SOC) used 10 vCPU-minutes.", "A calculation may also rest on runs that weren't added for it."]}}